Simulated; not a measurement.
{"formula": "MgPd3Au", "space_group": "C2/c", "property": "optical response and colour of a metal", "method": {"name": "r²SCAN", "program": "dft", "known_error": "In our tests on 21 metals, its reflectance near 633 nm missed the measured one by 4 percentage points in the median, but by 19 to 28 in copper, TiN and AuAl₂, and in an earlier test by 38 in VN."}, "notes": ["The spectrum is that of independent particles, without local fields or spin–orbit coupling. The free electrons' damping isn't calculated, but taken as 0.1 eV. The transitions between bands are smeared by 0.1 eV, and their lifetimes, which would smooth peaks and dips, are left out.", "A reflectance is a flat surface's at normal incidence, and the colour is that of its mirror reflection in daylight. They and ε are means over polarisations. The film is free-standing and has that mean ε, and the sunlight is AM1.5G. The sphere is far smaller than the wavelength, and a value for a range is a mean over photon energy.", "r²SCAN puts the filled d bands of Au too high, so any transitions from them begin too low, in a true metal by some tenths of an eV.", "The lowest plasmon is taken as the first energy at which ε₁ rises through zero with an ε₂ under 2, or under 5 if that zero is sharp."], "structure": {"cell": {"a": 4.806, "b": 14.185, "c": 4.815, "beta": 107.31}, "sites": [["Mg", "4e", 0, 0.1481, 0.25], ["Pd", "4e", 0, 0.5495, 0.25], ["Pd", "4e", 0, 0.7482, 0.25], ["Pd", "4e", 0, 0.9479, 0.25], ["Au", "4e", 0, 0.3507, 0.25]], "relaxed_in": "r²SCAN", "starting_structure": "a calculated one from the Alexandria database"}, "values": {"unscreened_plasma_energy_of_free_electrons_eV": 4.71, "least_unscreened_plasma_energy_over_polarisations_eV": 3.75, "polarisation_of_plasmon_and_onset": "in the direction in which the crystal conducts best", "lowest_plasmon_eV": null, "interband_onset_eV": null, "reflectance_percent": {"450 nm": 53, "550 nm": 58, "633 nm": 61, "650 nm": 62}, "permittivity_at_633_nm": {"ε1": -7.3, "ε2": 19}, "interband_ε2": {"0.5 eV": 53, "0.75 eV": 36, "1 eV": 33, "1.25 eV": 28, "1.5 eV": 24, "2 eV": 18, "3 eV": 11, "5 eV": 4.8}, "plasmonic_quality_−ε1/ε2_at_633_nm": 0.38, "colour_CIELAB": {"L*": 81, "a*": 0, "b*": 5, "C*": 5}, "sunlight_absorbed_by_an_opaque_piece_percent": 37, "daylight_through_a_10_nm_film_percent": 26, "width_of_hyperbolic_range_eV": 0.0, "absorption_of_a_small_sphere_in_water_um2_per_um3": {"400 to 700 nm": 19, "700 to 1350 nm": 5.2}, "mean_interband_ε2_from_800_to_2500_nm": 33}, "ground_state": {"method": "r²SCAN", "program": "dft", "energy_above_hull_meV_per_atom": 10, "magnetic_order": "none"}, "notes_on_the_results": {"notes": ["The free electrons' plasma energy is 4.71 eV (5.6 at 24° from c, 4.6 at 42° from a and 3.7 along b). The plasmon is given for light polarised in the direction in which the crystal conducts best. That polarisation's ε₁ first rises through zero at 7.01 eV, but with an ε₂ of 2.8 that is too damped to count as a plasmon. With such a loss a zero counts only if its width is under a fifth of its energy, and this one's width is 6.35 eV. That polarisation has no plasmon up to 24 eV.", "For light polarised in the direction in which the crystal conducts best, the ε₂ of the transitions between bands is already over 1 at 0.3 eV, the lowest energy that is looked at, so no onset is given.", "At 633 nm, depending on the polarisation, the reflectance runs from 58 to 64%, a contrast of 6 points.", "The absorption of a small sphere of it in water has no strong, clear peak between 0.5 and 5 eV, but rises to 95 μm² per μm³ by 5 eV. The sphere's plasmon needs ε₁ near −3.5 and a small ε₂.", "From 6.46 eV to 7.02 eV, ε₁ is negative for one polarisation and positive for another, and that is the widest of several such stretches. But to count as hyperbolic it has to be larger in size than ε₂ in both, and no such range is 0.05 eV wide. Within that stretch it comes nearest at 6.71 eV, where ε is −0.24 + 2.9i at 26° from c and 0.27 + 3.3i at 43° from a."]}, "run_times": {"this_property": ["r²SCAN single point with independent-particle optics (10 atoms, 450 k-points, 163 bands, k·p interpolation between the k-points): 99 s on 16 vCPUs (AMD EPYC)."]}}